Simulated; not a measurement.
{"formula": "Cs2KCa2Cl7", "space_group": "I4/mmm", "property": "orbital make-up of the electronic states", "method": {"name": "r²SCAN+rVV10, with Löwdin's projections of the states", "program": "our DFT code", "known_error": "In our tests on 61 crystals, our DFT code and VASP agreed within 0.05 eV on a centre and 1 point on a share nine times in ten, but another choice of orbitals often changes a share by 10 to 60% of itself, and typically moves a centre by 0.1 eV, or by 0.3 for an early metal's d and 0.7 for a metal's p."}, "notes": ["Our DFT code projects the states on free atoms' orbitals, made orthogonal by Löwdin's method, and our own script averages over energy, so counts and shares are approximate.", "A shell's centre is the mean energy of the middle 80% of its filled states, over all its element's atoms, and its marks are the means around their 10% and 90% points. Its count includes its share of the bonds, so a formally empty shell has one too.", "Energies are from the valence-band top, and states are counted down to −17 eV. A shell may have gaps between its marks, so its centre is a mean and needn't be a level. Weight in a distant band can pull a mark far out, and the centre too.", "The shares of the highest filled and the lowest empty state are means over any states that are degenerate with them. Those within 0.3 eV can differ, since a flatter band nearby can outweigh that state.", "The empty d shell of Ca is projected on for the shares, and not for the counts.", "The empty d shell of Cs isn't projected on, so the other atoms' shares take in part of that weight.", "The d shell of Ca is wide enough to take in part of the neighbours' states, so its weight in the filled states can be too high.", "These states are calculated without spin–orbit coupling, which would split Cs 5p.", "The remaining notes are on the crystal's structure and ground state.", "The gap of a halide in r²SCAN+rVV10 is typically 25 to 35% too narrow, by our tests."], "caution": "Some of these results are doubtful; see the notes after them.", "structure": {"cell": {"a": 5.323, "c": 27.57}, "sites": [["Cs", "4e", 0, 0, 0.1817], ["K", "2a", 0, 0, 0], ["Ca", "4e", 0, 0, 0.4029], ["Cl", "2b", 0, 0, 0.5], ["Cl", "4e", 0, 0, 0.3053], ["Cl", "8g", 0, 0.5, 0.0919]], "relaxed_in": "r²SCAN+rVV10", "starting_structure": "a calculated one from the Alexandria database"}, "values": {"filled_shells": {"Cs 5p": {"electrons_per_atom": 6.0, "centre_eV": -5.96, "lower_mark_eV": -6.0, "upper_mark_eV": -5.9}, "K 3p": {"electrons_per_atom": 6.0, "centre_eV": -11.81, "lower_mark_eV": -11.8, "upper_mark_eV": -11.8}, "Cl 3p": {"electrons_per_atom": 5.8, "centre_eV": -0.93, "lower_mark_eV": -1.8, "upper_mark_eV": -0.3}}, "shares_within_0.3_eV_of_the_valence_band_top_percent": {"Cl 3p": 98, "Ca 3d": 1, "the rest": 1}, "shares_within_0.3_eV_of_the_conduction_band_bottom_percent": {"Cl 3p": 2, "the rest": 98}, "shares_of_the_highest_filled_state_percent": {"Cl 3p": 100}, "shares_of_the_lowest_empty_state_percent": {"the rest": 100}}, "ground_state": {"method": "r²SCAN+rVV10", "program": "our DFT code", "energy_above_hull_meV_per_atom": 42, "magnetic_order": "none"}, "notes_on_the_results": {"notes": ["The highest energy at which Cs 5p holds most of the states is −5.85 eV, and the next band begins 3.15 eV above that. The highest energy at which K 3p holds most of the states is −11.75 eV, and the next band begins 5.65 eV above that.", "The rest of the states lies in shells that aren't named, such as most elements' outer s, or in no orbital, as between the atoms. At the conduction-band bottom it is so large that the named shells are a poor description. Most metals' empty p shells aren't projected on, so their neighbours' counts and shares take in part of that weight."]}, "run_times": {"this_property": ["Our DFT code, r²SCAN+rVV10 single point with density of states, 2 runs (12 atoms, 5×5×5 k-mesh, 11×11×11 k-mesh for the density of states): 44 to 65 s each on 16 vCPUs (Intel Xeon).", "Of these, the runs added for the analysis of the shells (methods run: r²SCAN+rVV10) used 12 vCPU-minutes.", "Of these, the runs added for the analysis of the band edges (methods run: r²SCAN+rVV10) used 17 vCPU-minutes.", "A calculation may also rest on runs that weren't added for it."]}}